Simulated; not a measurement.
{"film": "amorphous SnO₂", "atoms_in_a_cell": {"Sn": 52, "O": 104}, "method": "Plane-wave PAW calculations in our DFT code, on periodic amorphous cells of 52 to 72 metal atoms, which a learned potential quenched and r²SCAN relaxed. The other methods are single points there, and the nuclei are at rest. DD-PBE0 has 1/ε∞ of exact exchange, and HISS is a double range-separated hybrid. DD-RSH-CAM has Thomas and Fermi's range here, counting any filled outer d shells, which isn't fitted to ε(q) as the published method's is. In the gaps that share is 0.259 and that range 1.27 Å⁻¹, while for ε∞ DD-PBE0's share is 1.11 over r²SCAN's ε∞ of the cell. The structures are from the one k-point (¼, ¼, ¼), and the levels and masses from a 2×2×2 mesh that includes Γ. Permittivities are by perturbation theory, with the field on a shifted 2×2×2 mesh in r²SCAN, and at that one k-point in DD-PBE0, which lowered a hybrid's ε∞ by 1% in a cell of InGaZnO₄. The middle of the smooth cutoff is at 540 eV, or 510 in the hybrids and 570 in TASK, and the ageing's trials were at 330.", "film's_making": "The film is modelled by 6 cubic and periodic cells of 156 atoms, with no surface and no hydrogen of their own. They're fully oxidised (Sn at +4), so no cation dopes them, and they have no carriers. A learned potential cooled each from a melt, at 30 K/ps from 1,900 to 700 K, at no pressure. r²SCAN relaxed the cells to zero pressure, though a cube keeps a shear stress, mostly of 1 to 2 GPa, and aged them: it put a vacancy (neutral, and +2) or a proton at each O, or a hydride beside each metal atom, relaxed, undid that and relaxed again, and kept forms that were over 0.04 eV lower with no O–O or metal–metal bond. A wider search can still find lower ones. A sputtered or ALD film isn't made so, and its structure may differ.", "definitions": "The gap is from the highest filled level to the lowest empty one. The former is a localised tail state, so it isn't a Tauc gap. An edge's zero is the electrostatic potential within 0.5 Å of the O nuclei, less the free atom's, as a mean. It depends on the PAW datasets, so only changes between films in one method mean anything. Those aren't band offsets, since the zero moves with O's neighbours, as a core level does. The mass is the mean of three at the conduction band's minimum, with no carriers. The ions' part is harmonic and at fixed strain, and one soft mode can raise it greatly, so a film's is its cells' median. A metal atom is bonded to each O within 2.6 Å for Sn. The number of atoms that a state is spread over is the inverse of the sum of their shares' squares. Bragg strength is the mean of the three largest |⟨exp(ik·r)⟩|², and crystal-like atoms are counted by Steinhardt's q₆, each for the more ordered of the cations and the anions. A cell that passed 0.35 or 25% was dropped.", "known_errors": "The following tests are of the same methods in amorphous In–Ga–Zn oxides, and not in this film. In one cell of InGaZnO₄, Γ alone gave gaps within 0.05 eV (1.1%) of this mesh's in r²SCAN, TASK, HSE06, PBE0, DD-RSH-CAM and G₀W₀, and finer meshes raised r²SCAN's ε∞ by 0.4%. G₀W₀'s gap there, at Γ, was 21% wider from HSE06 than from r²SCAN. Before any ageing, eight cells of InGaZnO₄ that were three times as large had mean gaps at Γ 11 ± 4% narrower in r²SCAN and 7 ± 2% in HSE06 than eight of 168 atoms (with standard errors). So the gap isn't converged in size, probably since a larger cell holds a deeper tail state. In r²SCAN those cells were 1.3 ± 0.8% denser, and their mean bonds 0.1 to 0.2% longer. For ten cells drawn at random across the films, r²SCAN in VASP (at 600 eV, with its own PAW datasets) gave gaps at Γ 1.2 to 2.7% narrower than our DFT code's, and pressures of 0.8 to 1.1 GPa, which our DFT code's stiffnesses turn into 0.8 to 1.2% more volume. With harder datasets, at 750 eV and Γ alone, one of them had −0.6 GPa.", "lab_check": "Measured amorphous oxides with Sn, Si or Mg were compared with the nearest of our films, or with a mean of two. Films with W, Al, Hf or any other added cation weren't checked, nor were any masses, edges or permittivities. Four densities, of In–Si and In–Sn oxides, were 7.2% off in r²SCAN (root mean square), and their changes by 60% of the measured ones, which misses our bars of 5 and 50%. In–Si's three were 5 to 9% too high and In–Sn's 4% too low, but they were measured in different ways. With no bar set, ours were 16 and 21% denser than an ALD Sn–Zn oxide and SnO₂ from solution. The peaks of nine In–O, Sn–O and Zn–O bond lengths were 0.8% off (root mean square), within our bar of 2%. Against six measured gaps of oxides with Sn or Mg, HSE06's were 17 to 45% too narrow (31% on average), which misses our bar of 15%, r²SCAN's 63% and TASK's 36%, while DD-RSH-CAM's were on average 18% too wide. HISS's and DD-PBE0's were 12 and 15% off, either way (root mean squares). No method gave the changes from film to film better than guessing none, though the papers' ways of reading a gap differ by about as much as their films do. A measured gap is an extrapolated onset, which leaves out the tail states that set these.", "cell": 5, "structure_in_r²SCAN": {"cube's_side_Å": 12.5653, "positions_Å": ["Sn 6.575 1.657 5.379", "Sn 10.446 4.708 1.184", "Sn 11.508 1.312 1.847", "Sn 3.196 1.238 6.267", "Sn 4.067 5.986 2.686", "Sn 6.570 1.345 10.139", "Sn 6.357 7.431 8.586", "Sn 3.773 3.449 8.819", "Sn 9.610 1.669 8.093", "Sn 3.097 9.550 2.552", "Sn 9.761 6.375 8.451", "Sn 4.647 12.063 0.039", "Sn 12.150 3.671 5.339", "Sn 3.818 4.852 5.722", "Sn 0.505 4.969 8.007", "Sn 0.036 8.687 8.360", "Sn 7.394 12.018 2.366", "Sn 10.508 8.968 11.503", "Sn 2.621 9.789 11.038", "Sn 2.805 0.545 10.105", "Sn 6.753 9.719 10.906", "Sn 0.952 4.427 2.242", "Sn 1.040 7.099 0.478", "Sn 4.874 1.084 2.901", "Sn 7.428 5.377 2.189", "Sn 1.971 1.374 0.560", "Sn 7.742 11.459 7.540", "Sn 8.180 2.319 0.377", "Sn 10.427 7.245 3.811", "Sn 12.210 1.407 10.652", "Sn 6.195 10.267 4.832", "Sn 10.494 10.572 3.756", "Sn 9.398 8.837 6.511", "Sn 4.728 10.982 8.153", "Sn 10.721 11.324 9.031", "Sn 9.372 11.909 12.103", "Sn 6.899 4.192 8.119", "Sn 2.861 7.704 8.113", "Sn 6.876 6.757 5.070", "Sn 12.529 12.110 6.507", "Sn 2.741 9.992 5.743", "Sn 8.853 3.976 5.425", "Sn 4.586 8.132 0.055", "Sn 10.608 4.169 10.604", "Sn 8.584 6.585 11.396", "Sn 0.152 10.195 0.955", "Sn 9.661 0.892 4.857", "Sn 1.503 12.488 3.765", "Sn 7.952 8.866 1.670", "Sn 1.351 7.014 5.120", "Sn 1.855 4.146 11.327", "Sn 5.711 4.800 11.488", "O 5.365 2.583 4.029", "O 12.256 10.589 7.716", "O 10.850 10.587 0.137", "O 11.258 0.382 7.828", "O 6.400 5.424 9.648", "O 9.118 12.027 3.486", "O 9.579 6.118 2.356", "O 4.638 9.201 10.888", "O 4.166 10.379 4.238", "O 7.671 5.100 4.233", "O 2.708 12.313 12.060", "O 5.503 4.828 1.978", "O 9.769 8.948 2.723", "O 11.204 1.578 3.805", "O 10.561 4.654 4.634", "O 7.005 1.302 1.679", "O 8.604 3.790 1.763", "O 12.449 3.410 11.085", "O 1.860 9.086 9.291", "O 2.327 5.866 1.613", "O 8.839 10.312 10.882", "O 1.335 8.587 6.653", "O 2.842 6.434 6.526", "O 8.958 4.866 7.295", "O 4.261 7.905 2.119", "O 7.044 10.085 3.045", "O 9.412 10.267 7.922", "O 7.133 7.758 10.469", "O 3.890 9.293 7.253", "O 9.068 8.088 0.137", "O 12.548 0.949 0.076", "O 8.098 0.860 11.473", "O 7.369 5.593 0.050", "O 5.120 1.301 6.623", "O 11.370 5.247 9.016", "O 2.586 8.030 12.052", "O 1.319 8.742 1.806", "O 8.938 7.289 5.211", "O 1.058 10.982 5.079", "O 10.970 7.757 7.481", "O 10.842 9.105 5.068", "O 8.149 10.277 5.741", "O 11.534 9.629 9.872", "O 10.741 2.408 9.560", "O 4.736 4.514 7.479", "O 8.912 5.146 9.923", "O 6.547 6.127 7.004", "O 3.456 11.248 9.694", "O 1.873 3.410 0.775", "O 1.002 6.847 8.588", "O 7.111 3.360 6.327", "O 12.274 5.780 1.487", "O 6.278 12.309 8.829", "O 8.334 7.733 7.912", "O 8.211 0.560 6.383", "O 5.341 11.914 1.916", "O 4.453 7.124 9.023", "O 10.391 5.684 12.026", "O 11.924 11.326 2.542", "O 7.151 7.299 2.769", "O 0.969 1.206 2.367", "O 6.031 8.435 5.516", "O 8.309 10.909 0.991", "O 3.849 10.090 0.647", "O 2.801 3.218 6.159", "O 9.748 0.811 0.996", "O 6.485 8.843 0.273", "O 2.601 5.541 4.108", "O 6.348 9.675 8.791", "O 3.085 1.604 8.401", "O 5.634 2.831 9.138", "O 2.455 8.527 4.313", "O 5.923 11.215 6.565", "O 9.938 7.534 10.208", "O 4.659 6.201 12.347", "O 1.102 0.951 5.649", "O 1.941 4.241 9.176", "O 3.310 0.672 4.206", "O 10.124 2.421 6.258", "O 3.137 11.765 6.862", "O 10.842 12.427 10.728", "O 8.002 2.526 8.904", "O 0.917 3.500 3.941", "O 2.068 2.107 11.177", "O 4.736 0.908 10.966", "O 6.266 11.469 11.640", "O 5.078 5.880 4.530", "O 11.723 3.307 1.749", "O 0.966 10.529 11.775", "O 8.296 2.258 4.305", "O 8.939 12.494 8.883", "O 1.022 5.867 11.499", "O 0.864 0.283 9.606", "O 3.868 1.332 1.208", "O 12.050 8.334 0.081", "O 6.661 3.018 11.718", "O 10.910 11.882 5.327", "O 12.369 7.065 3.859", "O 2.035 11.246 2.311", "O 0.301 5.547 6.077", "O 9.874 3.163 12.200", "O 6.376 12.498 4.158", "O 3.887 4.087 10.807", "O 12.534 3.214 7.202"], "greatest_shear_stress_from_being_held_cubic_GPa": 0.9}, "network_in_r²SCAN": {"percent_of_atoms_by_their_number_of_bonds": {"Sn": {"5": 23, "6": 73, "7": 4}, "O": {"2": 16, "3": 77, "4": 7}}, "bonds'_quartiles_Å": {"Sn–O": [2.021, 2.068, 2.125]}, "percent_of_linked_polyhedra_that_share": {"a corner": 71, "an edge": 28, "a face": 2}, "radius_of_a_cell's_widest_void_to_the_nuclei_Å": 2.5, "Bragg_strength": 0.17, "percent_of_crystal-like_atoms": 12, "mean_Bader_charges_e": {"Sn": 2.56, "O": -1.28}}, "edge_states_in_HSE06": {"highest_filled": {"atoms_that_it_is_spread_over": 6, "percent_on": {"Sn": 3, "O": 97}}, "lowest_empty": {"atoms_that_it_is_spread_over": 138, "percent_on": {"Sn": 44, "O": 56}}}, "warnings_on_these_values": ["permittivities: soft_polar_mode", "DD-PBE0's ε∞: coarse_field_mesh"], "values": {"gap, in eV": {"r²SCAN": 1.01, "TASK": 1.79, "HSE06": 2.03, "HISS": 3.04, "DD-PBE0": 2.82, "DD-RSH-CAM": 3.64}, "valence edge against a reference at the O atoms, in eV": {"r²SCAN": -10.07, "TASK": -10.56, "HSE06": -10.86, "HISS": -11.93, "DD-PBE0": -11.34, "DD-RSH-CAM": -12.15}, "conduction edge against a reference at the O atoms, in eV": {"r²SCAN": -9.06, "TASK": -8.78, "HSE06": -8.82, "HISS": -8.89, "DD-PBE0": -8.52, "DD-RSH-CAM": -8.51}, "electron's effective mass, in m₀": {"r²SCAN": 0.22, "TASK": 0.263, "HSE06": 0.235}, "optical permittivity ε∞": {"r²SCAN": 4.36, "DD-PBE0": 3.95}, "ions' part of the static permittivity": {"r²SCAN": 10.7}, "density, in g/cm³": {"r²SCAN": 6.56}, "mean Sn–O bond, in Å": {"r²SCAN": 2.085}, "mean number of bonds of Sn": {"r²SCAN": 5.81}, "mean number of bonds of O": {"r²SCAN": 2.9}}, "ageing_in_r²SCAN": {"trials": 364, "distinct_lower_forms_found,_summed_over_their_rounds": 0, "lower_forms_taken": 0, "each_cell's_fall_in_energy_eV": [0.0], "like_trials_afterwards_at_random_sites": 24, "falls_of_over_0.04_eV_in_those": []}, "note_on_the_runs": "A run of the ageing, or of its test, holds up to about 50 relaxations, of which only the longest gives the steps and atoms below. A figure in a warning there is one run's.", "run_times": ["anneals by molecular dynamics, and relaxations with a learned potential, and not DFT, 3 runs (156 atoms): 68 to 563 s each on one shared H100.", "r²SCAN relaxation of the atoms and the volume, in our DFT code (156 atoms): 64 s on 16 vCPUs (AMD EPYC).", "rough r²SCAN relaxations that age the cell, in our DFT code, 122 runs (155 to 157 atoms): 183 to 1,976 s each on 8 vCPUs (AMD EPYC, Intel Xeon).", "permittivities by perturbation theory, in r²SCAN and then DD-PBE0, in our DFT code (156 atoms): 78 s on one H100.", "single points in r²SCAN, TASK, HSE06, HISS, DD-PBE0, DD-RSH-CAM, with the search for lower states, in our DFT code (156 atoms): 157 s on one H100.", "effective masses by perturbation theory, in r²SCAN, TASK and HSE06, in our DFT code (156 atoms): 27 s on one H100.", "r²SCAN relaxations that test the cell's ageing, in our DFT code (157 atoms): 1,186 s on 16 vCPUs (AMD EPYC)."]}